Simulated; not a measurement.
{"material": "amorphous Zr₅₇Hf₁₆Y₁₆Ti₁₁ oxide", "family": "amorphous high-κ oxides", "design": {"base": "Zr", "second": "Hf", "second_percent": 16, "third": "Ti", "third_percent": 11, "fourth": "Y", "fourth_percent": 16, "nitrogen": 0}, "nominal_atomic_percent": {"Hf": 5.48, "O": 65.75, "Ti": 3.77, "Y": 5.48, "Zr": 19.52}, "method": "One cell of this glass, which learned potentials quenched from the melt and DFT then relaxed. One cell's values scatter about the glass's. Springs kept the hot anions from pairing. So fast a quench leaves more disorder than a real glass has, and the composition may really crystallise or unmix. VASP then calculated the cells in r²SCAN+rVV10 at one k-point, without spin. A cell counts as relaxed if no force is over 0.15 eV/Å. A learned potential proposes how the ions follow a strain or a field, and directions in which it slides are pinned. That can leave one cell's modulus a fifth too high. The moduli are Voigt's averages, an upper bound. Neighbours are counted within 1.32 times the cation's usual distance to its three nearest anions, and their means are over the cations. The mean bond length averages each kind of bond's median. The formation energy is from the elements' crystals and molecules, whose runs had their own cutoff and k-meshes, with no correction. The electrons' responses are plain r²SCAN's. The spectrum is of independent electrons on a finer mesh, with the empty bands raised by HSE06's shift. Tauc's line is fitted where α is 30,000 to 200,000 per cm, and no gap is given where it ends well below the cells' lowest transitions. The index is at 633 nm, from ε∞ in a finite field, with that spectrum's dispersion.", "check_against_measurements": {"summary": "Against measurements on dense films and bulk glasses of oxides and oxynitrides, this method's mean error, and its root-mean-square error in a change, were: density 1% low and 5% (45 cases); Young's modulus 18% low and 21% (29 cases); index 1% high and 3% (34 cases); dielectric constant κ 3% low and 37% (76 cases); Tauc gap 13% low and 23% (31 cases, and 1 with no value). Over amorphous materials of all sorts, they were 1% high and 2% for 50 bond lengths, and 1% high and 13% for 53 coordination numbers. No formation energy or thermal conductivity was compared.", "properties": {"density": {"bar": "met", "least_change_taken_as_resolved": "12%"}, "Young's modulus": {"bar": "missed, with an error in a change of 21% (23% among films), against a bar of 11% and 64% for predicting no change", "least_change_taken_as_resolved": "26%"}, "refractive index": {"bar": "missed, with an error in a change of 4.1% among films, against a bar of 3.5% and 19% for predicting no change", "least_change_taken_as_resolved": "7%"}, "dielectric constant κ": {"bar": "missed, with an error in a change of 37% (45% among films), against a bar of 15% and 90% for predicting no change", "least_change_taken_as_resolved": "57%"}, "Tauc gap": {"bar": "missed, with an error in a change of 23%, against a bar of 9% and 39% for predicting no change", "least_change_taken_as_resolved": "26%"}, "mean bond length": {"bar": "missed, with an error in a change of 2.7% among films, against a bar of 2% and 22% for predicting no change", "least_change_taken_as_resolved": "4%"}, "mean coordination number": {"bar": "missed, with an error in a change of 13% (15% among films), against a bar of 10% and 69% for predicting no change", "least_change_taken_as_resolved": "17%"}}}, "known_limit": "In the comparison with measurements, five of nine films with much La or Zr had a calculated κ of 1.6 to 1.8 times the measured one, though two of LaLuO₃ had a third too little. So a rise in κ that comes from adding either may not be real.", "atoms_in_the_cell": {"Hf": 6, "O": 67, "Ti": 3, "Y": 6, "Zr": 20}, "density_g_per_cm3": 6.27, "youngs_modulus_gpa": 141.025, "mean_coordination": 6.743, "mean_bond_length_angstrom": 2.17, "formation_energy_ev_per_atom": -3.702, "static_dielectric_constant": 25.279, "refractive_index": 2.195, "tauc_gap_ev": 4.727, "bulk_modulus_gpa": 120.629, "shear_modulus_gpa": 54.026, "electronic_dielectric_constant": 4.655, "hse06_gap_between_levels_at_gamma_ev": 4.779, "failures": [], "structure_from_the_learned_potential": {"cubic_cell_side_angstrom": 10.738, "positions_angstrom": {"Hf": [[2.706, 0.585, 2.458], [10.141, 4.646, 7.057], [0.387, 1.994, 9.129], [0.105, 2.71, 4.298], [1.657, 10.383, 6.324], [10.399, 6.622, 4.199]], "O": [[1.169, 0.5, 8.052], [8.988, 8.202, 4.046], [3.253, 6.578, 9.456], [4.672, 1.357, 8.976], [8.887, 8.458, 8.283], [6.911, 6.609, 2.371], [3.488, 3.583, 8.975], [3.225, 8.496, 0.672], [5.847, 4.51, 3.352], [10.643, 9.218, 6.137], [3.842, 1.118, 4.072], [7.661, 1.432, 10.022], [6.554, 9.57, 9.609], [10.166, 0.299, 10.1], [8.669, 8.351, 0.539], [0.922, 3.547, 8.037], [9.509, 5.751, 2.67], [1.792, 6.54, 1.328], [1.33, 10.16, 1.28], [7.924, 3.843, 1.897], [1.714, 6.289, 4.112], [9.665, 6.004, 0.051], [4.014, 6.573, 2.512], [4.777, 5.814, 5.76], [5.555, 7.308, 0.238], [3.696, 10.422, 6.475], [3.892, 0.414, 0.625], [8.862, 2.447, 4.091], [8.387, 10.621, 5.027], [6.864, 3.607, 5.458], [7.134, 4.829, 10.285], [9.688, 3.417, 9.83], [9.618, 4.663, 5.005], [7.317, 6.27, 5.106], [3.838, 8.009, 4.751], [6.293, 8.673, 3.964], [9.206, 10.453, 2.146], [6.625, 10.062, 1.583], [10.206, 6.654, 6.244], [1.267, 4.291, 0.178], [6.093, 6.826, 8.037], [5.704, 1.441, 6.472], [0.393, 8.12, 2.811], [3.81, 3.256, 6.163], [0.554, 8.373, 9.853], [0.47, 1.087, 5.434], [5.698, 2.717, 0.933], [6.081, 3.705, 8.028], [0.229, 5.946, 8.488], [1.971, 8.712, 7.607], [2.505, 5.926, 7.19], [2.927, 2.537, 1.801], [7.658, 0.095, 7.548], [4.01, 9.611, 2.687], [1.988, 9.822, 4.209], [4.168, 9.391, 9.074], [0.601, 3.927, 2.7], [0.736, 1.207, 2.908], [6.444, 1.509, 3.857], [8.34, 5.23, 7.889], [5.804, 9.082, 6.445], [9.698, 2.187, 1.288], [3.409, 4.057, 3.777], [4.027, 4.737, 0.663], [1.835, 1.594, 10.325], [1.043, 3.905, 5.631], [8.934, 2.696, 7.291]], "Ti": [[3.802, 6.787, 0.421], [4.606, 2.732, 7.719], [10.535, 0.591, 1.264]], "Y": [[3.976, 7.589, 7.464], [7.999, 8.746, 6.031], [7.671, 6.902, 9.662], [7.505, 1.518, 1.879], [2.106, 10.006, 9.827], [10.382, 10.099, 4.064]], "Zr": [[6.572, 5.356, 6.792], [2.695, 4.979, 5.49], [6.083, 4.732, 1.254], [1.947, 5.024, 9.106], [10.015, 4.248, 1.061], [5.077, 9.494, 0.392], [4.641, 9.921, 4.668], [8.374, 10.316, 9.35], [2.413, 4.626, 2.108], [10.646, 7.542, 0.768], [2.517, 8.062, 2.966], [7.73, 1.597, 5.781], [5.482, 10.495, 7.871], [7.735, 8.523, 2.407], [7.96, 4.527, 3.835], [3.846, 2.436, 0.005], [5.004, 2.808, 4.464], [0.134, 7.881, 7.784], [7.859, 3.226, 9.119], [5.465, 6.753, 4.003]]}}, "structure_relaxed_by_dft": {"cubic_cell_side_angstrom": 10.715, "positions_angstrom": {"Hf": [[2.698, 0.585, 2.457], [10.119, 4.621, 7.042], [0.381, 1.997, 9.126], [0.096, 2.707, 4.288], [1.658, 10.369, 6.306], [10.379, 6.605, 4.188]], "O": [[1.186, 0.537, 8.026], [8.967, 8.171, 4.029], [3.289, 6.545, 9.415], [4.641, 1.347, 8.96], [8.881, 8.427, 8.244], [6.902, 6.586, 2.367], [3.468, 3.587, 8.969], [3.219, 8.471, 0.661], [5.838, 4.503, 3.354], [10.643, 9.178, 6.106], [3.825, 1.125, 4.071], [7.655, 1.413, 10.009], [6.543, 9.537, 9.584], [10.161, 0.285, 10.075], [8.647, 8.364, 0.501], [0.926, 3.547, 8.031], [9.476, 5.737, 2.668], [1.776, 6.535, 1.302], [1.329, 10.105, 1.286], [7.91, 3.832, 1.891], [1.712, 6.241, 4.069], [9.657, 6.013, 0.062], [4.009, 6.557, 2.494], [4.753, 5.807, 5.762], [5.561, 7.283, 0.241], [3.699, 10.409, 6.467], [3.87, 0.415, 0.627], [8.835, 2.433, 4.065], [8.367, 10.574, 5.004], [6.856, 3.598, 5.459], [7.128, 4.81, 10.267], [9.658, 3.425, 9.808], [9.611, 4.63, 4.994], [7.302, 6.266, 5.107], [3.829, 7.993, 4.731], [6.278, 8.652, 3.942], [9.182, 10.419, 2.131], [6.607, 10.049, 1.571], [10.178, 6.625, 6.221], [1.265, 4.271, 0.179], [6.083, 6.82, 8.023], [5.694, 1.448, 6.453], [0.402, 8.111, 2.828], [3.792, 3.252, 6.164], [0.561, 8.354, 9.815], [0.442, 1.081, 5.42], [5.684, 2.713, 0.935], [6.05, 3.698, 8.027], [0.189, 5.921, 8.491], [1.98, 8.729, 7.606], [2.417, 5.987, 7.153], [2.912, 2.539, 1.819], [7.658, 0.104, 7.534], [4.009, 9.599, 2.67], [2.006, 9.824, 4.199], [4.167, 9.374, 9.053], [0.583, 3.921, 2.695], [0.734, 1.202, 2.899], [6.422, 1.481, 3.857], [8.31, 5.21, 7.872], [5.791, 9.054, 6.427], [9.688, 2.173, 1.274], [3.404, 4.051, 3.78], [4.014, 4.73, 0.673], [1.816, 1.588, 10.334], [1.046, 3.88, 5.632], [8.928, 2.695, 7.277]], "Ti": [[3.81, 6.767, 0.408], [4.571, 2.729, 7.728], [10.521, 0.58, 1.258]], "Y": [[3.976, 7.594, 7.435], [7.985, 8.691, 6.015], [7.666, 6.884, 9.628], [7.495, 1.504, 1.872], [2.107, 9.994, 9.784], [10.359, 10.07, 4.051]], "Zr": [[6.553, 5.338, 6.784], [2.686, 4.971, 5.493], [6.07, 4.736, 1.252], [1.92, 5.037, 9.097], [9.978, 4.247, 1.058], [5.057, 9.478, 0.38], [4.64, 9.908, 4.656], [8.37, 10.257, 9.342], [2.396, 4.633, 2.125], [10.64, 7.558, 0.772], [2.526, 8.058, 2.943], [7.723, 1.575, 5.769], [5.489, 10.481, 7.847], [7.712, 8.517, 2.39], [7.941, 4.511, 3.829], [3.823, 2.441, 0.026], [4.992, 2.794, 4.472], [0.156, 7.849, 7.753], [7.83, 3.207, 9.098], [5.453, 6.73, 3.994]]}}, "run_times": ["melt and quench on the learned potential PET-MAD-S 1.6 (with VASP's single points, to correct its pressure), 6 runs (97 to 102 atoms): 4,661 to 7,322 s each on 4 vCPUs (AMD EPYC, Intel Xeon).", "r²SCAN+rVV10 relaxation in VASP, 6 runs (97 to 102 atoms): 343 to 780 s each on 16 vCPUs (AMD EPYC, Intel Xeon).", "r²SCAN response to a field in VASP, 4 runs (97 to 102 atoms): 1,155 to 2,263 s each on 16 vCPUs (AMD EPYC, Intel Xeon).", "r²SCAN+rVV10 force constants in VASP, 4 runs (97 to 102 atoms): 573 to 798 s each on 16 vCPUs (AMD EPYC, Intel Xeon).", "r²SCAN+rVV10 elastic constants in VASP, 6 runs (97 to 102 atoms): 1,138 to 1,783 s each on 16 vCPUs (AMD EPYC).", "HSE06 levels in VASP, 4 runs (97 to 102 atoms): 204 to 408 s each on 16 vCPUs (AMD EPYC, Intel Xeon).", "r²SCAN optical spectrum in VASP, 4 runs (97 to 102 atoms): 878 to 2,916 s each on 16 vCPUs (AMD EPYC, Intel Xeon)."]}